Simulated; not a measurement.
{"formula": "CdNpO2(TeO3)2", "space_group": "C2/m", "property": "relaxed structure and formation energy", "method": {"name": "r²SCAN+rVV10", "program": "dft", "known_error": "On compounds of Pa to Cm in our tests, with or without rVV10, it missed over 50 measured formation enthalpies by 0.07 to 0.08 eV per atom and 147 volumes by 2.2% on average."}, "notes": ["A learned potential took the relaxation's first steps, and DFT finished it. No distortion of lower symmetry was looked for, except any that an order of spins or orbitals brings, so the crystal may be unstable against one.", "The values with spin–orbit coupling rest on a further run, with no atom moved and the spins started along c. All the others leave it out. With Pa to Cm we haven't tested the coupling's effect on the formation energy against measurement, and it can differ much between functionals and between programs.", "The hull is built from a list of measured and predicted phases of these elements, in the same method. Most of those were relaxed by a learned potential and then loosely by DFT, which in a few left the potential's cell as it was.", "In our tests the cohesive energies of Th to Cm missed by up to 1 eV per atom.", "A label such as O1 counts that element's sites, in the structure's order.", "The formation energy is relative to hcp Cd, α-Np, trigonal Te and O₂ molecules.", "Our list of phases has no other structure of this formula, so none was compared.", "A partly filled 5f shell has several states in r²SCAN, and a calculation can end in one that is up to 0.1 eV per atom above the lowest, with another gap and another ranking of the magnetic orders.", "The moments on neptunium are the spins alone, without the orbital moment, which opposes the spin and is usually as large or larger. The real moments on neptunium, and their order, may be quite different, or they may vanish.", "Neptunium has no stable isotope, so this crystal is radioactive.", "Its gap is called direct or indirect in the zone of the magnetic cell, which is twice as large as the crystal's primitive cell and folds its bands. r²SCAN puts the filled 5f levels of neptunium too high and the empty ones too low, so the real gap may be much wider than r²SCAN's, as it was by 1.5 to 2 eV in our tests of three dioxides.", "With spin–orbit coupling a gap in r²SCAN+rVV10 is usually too narrow, so it needn't be nearer the real one than the gap without.", "r²SCAN+rVV10 can choose the wrong magnetic order, or give one to a crystal that really has none."], "caution": "Some of these results are doubtful; see the notes after them.", "values": {"formation_energy_eV_per_atom": -1.812, "energy_above_hull_meV_per_atom": 32, "cohesive_energy_eV_per_atom": 4.65, "band_gap_eV": 1.49, "gap_is_direct": true, "least_direct_gap_eV": 1.49, "density_g_per_cm3": 6.69, "volume_Å3_per_atom": 15.14, "magnetic_order": "antiferromagnetic", "kind_of_order_is_decided_in_this_method": false, "net_moment_μB_per_formula_unit": 0.0, "formation_energy_with_spin_orbit_eV_per_atom": -1.814, "band_gap_with_spin_orbit_eV": 1.13, "dimensions_of_bonding": 2, "is_polar": false, "nearest_neighbours_Å": {"Np–O": 1.78, "Te–O": 1.85, "Cd–O": 2.22}, "neighbours": {"Cd": "6 O (2 at 2.22 and 4 at 2.42 Å)", "Np": "6 O (2 at 1.78 and 4 at 2.26 Å, the nearest two 180° apart) [NpO₆ octahedron, uneven bonds, angles 86 to 94°]", "Te": "3 O (1 at 1.85 and 2 at 1.91 Å) [TeO₃ trigonal pyramid]", "O1": "1 Te at 1.85 Å and 1 Cd at 2.22 Å (Te–O–Cd 131°)", "O2": "1 Np at 1.78 Å", "O3": "1 Te at 1.91 Å, 1 Np at 2.26 Å and 1 Cd at 2.42 Å"}, "shortest_distances_of_other_pairs_Å": {"Cd–Np": 3.9}, "lowest_mixture_of_other_formulas": [{"formula": "CdTe3O8", "space_group": "C2/c", "share_of_atoms": 0.333, "formation_energy_eV_per_atom": -1.204, "structure_is_by_analogy": true}, {"formula": "Cd4Te3O11(TeO3)", "space_group": "P-1", "share_of_atoms": 0.306, "formation_energy_eV_per_atom": -1.285, "structure_is_from": "the Materials Project"}, {"formula": "NpTeO5", "space_group": "Pbcm", "share_of_atoms": 0.194, "formation_energy_eV_per_atom": -2.223, "structure_is_by_analogy": true}, {"formula": "NpO2", "space_group": "Fm-3m", "share_of_atoms": 0.167, "formation_energy_eV_per_atom": -3.705, "structure_is_from": "the Materials Project"}], "energy_above_that_mixture_meV_per_atom": 32}, "structure": {"cell": {"a": 12.893, "b": 5.956, "c": 5.048, "beta": 110.36}, "sites": [["Cd", "2a", 0, 0, 0], ["Np", "2d", 0, 0.5, 0.5], ["Te", "4i", 0.2017, 0, 0.73], ["O", "4i", 0.1643, 0, 0.3424], ["O", "4i", 0.4157, 0, 0.7139], ["O", "8j", 0.1021, 0.2231, 0.7729]], "relaxed_in": "r²SCAN+rVV10", "before_relaxation": {"source": "a calculated one from the Alexandria database", "space_group": "C2/m", "cell": {"a": 13.118, "b": 6.074, "c": 5.263, "beta": 110.78}, "sites": [["Cd", "2a", 0, 0, 0], ["Np", "2d", 0, 0.5, 0.5], ["Te", "4i", 0.197, 0, 0.7181], ["O", "4i", 0.1598, 0, 0.3416], ["O", "4i", 0.4134, 0, 0.7019], ["O", "8j", 0.1005, 0.2241, 0.7667]]}}, "notes_on_the_results": {"notes": ["The lowest orders that were compared lie within 1 meV per magnetic atom of each other, so in this method the crystal would order only below about 10 K, if at all, unless other pairs of spins couple more strongly.", "Through its 6 O, Cd shares edges with 2 Te, and corners with 4 Np and 2 Te. Through its 6 O, Np shares corners with 4 Cd and 4 Te. Through its 3 O, Te shares an edge with 1 Cd, and corners with 1 Cd and 2 Np.", "The strongest bonds, judged by their lengths, form layers, and the shortest contact between those is Te–O at 2.79 Å.", "The magnetic order is undecided, since the lowest states are too close to rank with confidence."]}, "run_times": {"relaxation_and_ground_state": ["The learned potential PET-OMat, first guess at the structure, which DFT may not use (12 atoms): 9 s on 4 vCPUs (Intel Xeon).", "r²SCAN+rVV10 single point, 6 runs: from 17 s (12 atoms, 32 k-points, light settings) to 57 s (24 atoms, 16 k-points, spin-polarised, light settings) on 4 vCPUs (Intel Xeon), summing to 3.5 min.", "r²SCAN+rVV10 single point, 10 runs (spin-polarised): from 9 s (24 atoms, 16 k-points, light settings) to 39 s (24 atoms, 24 k-points, light settings) on 16 vCPUs, summing to 4.5 min.", "r²SCAN+rVV10 relaxation, 4 runs (spin-polarised): from 55 s (12 atoms, 240 k-points, 2 steps) to 2.6 min (24 atoms, 120 k-points, 2 steps) on 16 vCPUs (Intel Xeon), summing to 6.9 min.", "r²SCAN+rVV10 single point with band energies, 3 runs (24 atoms, spin-polarised): from 42 s (16 k-points, bands at 12 k-points) to 2.1 min (120 k-points, bands at 71 k-points) on 16 vCPUs (Intel Xeon), summing to 4.5 min.", "r²SCAN+rVV10+SOC single point with band energies, 2 runs (24 atoms, 16 k-points): 3.0 min (bands at 12 k-points) and 25 min (with a search for the band edges over many further k-points) on 16 vCPUs.", "Together these used 12 vCPU-hours."]}}